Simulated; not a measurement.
{"formula": "LaGaO3", "space_group": "Imma", "property": "orbital make-up of the electronic states", "method": {"name": "r²SCAN, with Löwdin's projections of the states", "program": "our DFT code", "known_error": "In our tests on 61 crystals, our DFT code and VASP agreed within 0.05 eV on a centre and 1 point on a share nine times in ten, but another choice of orbitals often changes a share by 10 to 60% of itself, and typically moves a centre by 0.1 eV, or by 0.3 for an early metal's d and 0.7 for a metal's p."}, "notes": ["Our DFT code projects the states on free atoms' orbitals, made orthogonal by Löwdin's method, and our own script averages over energy, so counts and shares are approximate.", "A shell's centre is the mean energy of the middle 80% of its filled states, over all its element's atoms, and its marks are the means around their 10% and 90% points. Its count includes its share of the bonds, so a formally empty shell has one too.", "What a shell has below the lowest energy that is counted, as in the 2s bands of N, O and F, is left out, so its count can be short.", "Energies are from the valence-band top, and states are counted down to −12 eV, or −17 for Ga 4s. A shell may have gaps between its marks, so its centre is a mean and needn't be a level. Weight in a distant band can pull a mark far out, and the centre too.", "The shares of the highest filled and the lowest empty state are means over any states that are degenerate with them. Those within 0.3 eV can differ, since a flatter band nearby can outweigh that state.", "The rest of the states lies in shells that aren't named, such as most elements' outer s, or in no orbital, as between the atoms. Most metals' empty p shells aren't projected on, so their neighbours' counts and shares take in part of that weight.", "The d shell of La is wide enough to take in part of the neighbours' states, so its weight in the filled states can be too high.", "The f shell of La is empty in the free atom, so its count is mixed in from other states, and its weight in the filled states depends much on the projection.", "r²SCAN puts the empty f levels of La too low, so their share of the lowest empty states can be too high.", "The remaining notes are on the crystal's structure and ground state.", "A measured crystal that otherwise matches it is reported with a distortion to a lower symmetry, which the calculated one lacks.", "The gap in r²SCAN is typically 20 to 30% too narrow, by our tests."], "values": {"filled_shells": {"La 5d": {"electrons_per_atom": 1.1, "centre_eV": -2.25, "lower_mark_eV": -4.5, "upper_mark_eV": -0.8}, "La 4f": {"electrons_per_atom": 0.2, "centre_eV": -1.48, "lower_mark_eV": -3.7, "upper_mark_eV": -0.5}, "Ga 4s": {"electrons_per_atom": 0.5, "centre_eV": -5.83, "lower_mark_eV": -8.1, "upper_mark_eV": -2.8}, "Ga 4p": {"electrons_per_atom": 0.7, "centre_eV": -3.5, "lower_mark_eV": -5.4, "upper_mark_eV": -1.6}, "O 2p": {"electrons_per_atom": 4.9, "centre_eV": -1.82, "lower_mark_eV": -4.6, "upper_mark_eV": -0.4}}, "shares_within_0.3_eV_of_the_valence_band_top_percent": {"O 2p": 94, "La 5d": 2, "La 4f": 1, "the rest": 3}, "shares_within_0.3_eV_of_the_conduction_band_bottom_percent": {"La 5d": 39, "Ga 4s": 32, "La 4f": 6, "O 2p": 4, "Ga 4p": 1, "the rest": 18}, "shares_of_the_highest_filled_state_percent": {"O 2p": 93, "La 5d": 4, "La 4f": 1, "the rest": 3}, "shares_of_the_lowest_empty_state_percent": {"Ga 4s": 38, "La 5d": 35, "La 4f": 3, "O 2p": 2, "the rest": 23}}, "structure": {"cell": {"a": 5.487, "b": 7.759, "c": 5.539}, "sites": [["La", "4e", 0, 0.25, 0.4943], ["Ga", "4a", 0, 0, 0], ["O", "4e", 0, 0.25, 0.9273], ["O", "8g", 0.25, 0.0394, 0.25]], "relaxed_in": "r²SCAN", "starting_structure": "a calculated one from the Materials Project"}, "ground_state": {"method": "r²SCAN", "program": "our DFT code", "energy_above_hull_meV_per_atom": 0, "magnetic_order": "none"}, "run_times": {"this_property": ["Our DFT code, r²SCAN single point with density of states (10 atoms, 6×6×6 k-mesh, 13×13×13 k-mesh for the density of states): 14 s on 16 vCPUs (AMD EPYC)."]}}